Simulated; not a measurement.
{"formula": "ZrZn5", "space_group": "Cmmm", "property": "electric field gradients and quadrupole couplings", "method": {"name": "r²SCAN", "program": "dft", "known_error": "In our tests on 74 crystals, 83 quadrupole couplings of various elements lay typically 10% from the measured ones, and within 25% four times in five, though small ones can be far off."}, "notes": ["The gradients are for atoms at rest. Vzz is the tensor's principal value of largest size. A coupling is the size of eQVzz/h, for the isotope's tabulated quadrupole moment Q (Stone, IAEA, INDC(NDS)-0833, 2021). A site's number counts its element's sites in the structure's order."], "caution": "Some of these results are doubtful; see the notes after them.", "values": {"sites": {"Zr": {"Vzz_1e21_V_per_m2": 1.72, "asymmetry": 0.27, "isotope": "91Zr", "quadrupole_coupling_size_MHz": 7.33, "highest_NQR_line_MHz": 2.17}, "Zn1": {"Vzz_1e21_V_per_m2": 5.55, "asymmetry": 0.23, "Vzz_axis": "along b", "isotope": "67Zn", "quadrupole_coupling_size_MHz": 16.4, "highest_NQR_line_MHz": 4.86}, "Zn2": {"Vzz_1e21_V_per_m2": 3.8, "asymmetry": 0.33, "Vzz_axis": "along c", "isotope": "67Zn", "quadrupole_coupling_size_MHz": 11.2, "highest_NQR_line_MHz": 3.29}, "Zn3": {"Vzz_1e21_V_per_m2": -2.28, "asymmetry": 0.51, "Vzz_axis": "along c", "isotope": "67Zn", "quadrupole_coupling_size_MHz": 6.74, "highest_NQR_line_MHz": 1.93}}}, "structure": {"cell": {"a": 4.026, "b": 11.308, "c": 4.122}, "sites": [["Zr", "2a", 0, 0, 0], ["Zn", "2c", 0.5, 0, 0.5], ["Zn", "4i", 0, 0.3185, 0], ["Zn", "4j", 0, 0.1671, 0.5]], "relaxed_in": "r²SCAN", "starting_structure": "a calculated one from the Alexandria database"}, "ground_state": {"method": "r²SCAN", "program": "dft", "energy_above_hull_meV_per_atom": 61, "magnetic_order": "none"}, "notes_on_the_results": {"notes": ["At Zr, a coarser mesh of k-points may change the gradient by up to a quarter, or by 0.04 × 10²¹ V/m² where it is small."]}, "run_times": {"this_property": ["r²SCAN single point with electric field gradients (6 atoms, 4,200 k-points): 18 s on 16 vCPUs (AMD EPYC).", "r²SCAN single point with electric field gradients (6 atoms, 2,112 k-points): 28 s on 4 vCPUs (AMD EPYC).", "Together these used 6.7 vCPU-minutes."]}}